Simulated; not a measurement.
{"formula": "LaNiAg", "space_group": "Cmcm", "property": "orbital make-up of the electronic states", "method": {"name": "r²SCAN, with Löwdin's projections of the states", "program": "our DFT code", "known_error": "In our tests on 61 crystals, our DFT code and VASP agreed within 0.05 eV on a centre and 1 point on a share nine times in ten, but another choice of orbitals often changes a share by 10 to 60% of itself, and typically moves a centre by 0.1 eV, or by 0.3 for an early metal's d and 0.7 for a metal's p."}, "notes": ["Our DFT code projects the states on free atoms' orbitals, made orthogonal by Löwdin's method, and our own script averages over energy, so counts and shares are approximate.", "A shell's centre is the mean energy of the middle 80% of its filled states, over all its element's atoms, and its marks are the means around their 10% and 90% points. Its count includes its share of the bonds, so a formally empty shell has one too.", "Energies are from the Fermi level, and states are counted down to −12 eV, or −17 for La 5d. A shell may have gaps between its marks, so its centre is a mean and needn't be a level. Weight in a distant band can pull a mark far out, and the centre too.", "Densities of states are of both spins, and are converged to about 5%, except beside narrow peaks and in dips. Those at the Fermi level are averaged over about 0.1 eV, so beside a steep edge they take in its tail.", "The rest of the states lies in shells that aren't named, such as most elements' outer s, or in no orbital, as between the atoms. Most metals' empty p shells aren't projected on, so their neighbours' counts and shares take in part of that weight.", "The d shell of La is wide enough to take in part of the neighbours' states, so its weight in the filled states and at the Fermi level can be too high.", "The f shell of La is empty in the free atom, so its count is mixed in from other states, and its weight in the filled states and at the Fermi level depends much on the projection."], "values": {"filled_shells": {"La 5d": {"electrons_per_atom": 2.4, "centre_eV": -2.25, "lower_mark_eV": -4.7, "upper_mark_eV": -0.4}, "La 4f": {"electrons_per_atom": 0.2, "centre_eV": -1.81, "lower_mark_eV": -4.1, "upper_mark_eV": -0.4}, "Ni 3d": {"electrons_per_atom": 8.9, "centre_eV": -1.86, "lower_mark_eV": -2.7, "upper_mark_eV": -0.9}, "Ag 4d": {"electrons_per_atom": 9.8, "centre_eV": -4.87, "lower_mark_eV": -5.4, "upper_mark_eV": -4.1}}, "states_at_the_fermi_level_per_eV_per_atom": 0.72, "mean_states_per_eV_per_atom_in_ranges_from_the_fermi_level": {"−1.5 to 0 eV": 1.06, "−0.3 to 0 eV": 0.53, "0 to 0.3 eV": 0.73, "0 to 1.5 eV": 0.71}, "shares_at_the_fermi_level_percent": {"La 5d": 44, "Ni 3d": 24, "La 4f": 4, "Ag 4d": 2, "the rest": 26}, "states_at_the_fermi_level_per_eV_per_atom_of_its_element": {"La 5d": 0.96, "La 4f": 0.09, "Ni 3d": 0.51, "Ag 4d": 0.034}}, "structure": {"cell": {"a": 3.832, "b": 17.043, "c": 3.904}, "sites": [["La", "4c", 0, 0.1019, 0.25], ["Ni", "4c", 0, 0.4582, 0.25], ["Ag", "4c", 0, 0.2898, 0.25]], "relaxed_in": "r²SCAN", "starting_structure": "a calculated one from the Alexandria database"}, "ground_state": {"method": "r²SCAN", "program": "our DFT code", "energy_above_hull_meV_per_atom": 19, "magnetic_order": "none"}, "notes_on_the_results": {"notes": ["Within 1.5 eV of the Fermi level the density of states, per eV and atom and averaged over about 0.1 eV, is highest (2.47) at −1.30 eV. It stays above half of that from −2.68 to −1.12 eV, which reaches beyond those 1.5 eV. Within 1.5 eV of the Fermi level it is lowest (0.32) at −0.35 eV."]}, "run_times": {"this_property": ["Our DFT code, r²SCAN single point with density of states (6 atoms, 900 k-points, 5,508-point k-mesh for the density of states): 42 s on 16 vCPUs (AMD EPYC)."]}}